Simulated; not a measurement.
{"formula": "RbSr2NbO5", "space_group": "Immm", "property": "spin–orbit splittings at the band edges", "method": {"name": "r²SCAN with spin–orbit coupling", "program": "dft", "known_error": "In our tests on 11 semiconductors with no atom heavier than tellurium, r²SCAN's split-off energies were typically 5% under the measured ones (in Carrier and Wei, arXiv:cond-mat/0403409), while its gaps are usually too narrow, and its spin splittings have had only one test against measurement (Sakano et al., arXiv:1205.3005)."}, "notes": ["The bands, and so the gap, were made self-consistent with spin–orbit coupling, with no atom moved.", "The crystal has an inversion, which with time reversal keeps every level twofold, so no band's spins are split.", "Coordinates of k are in the reciprocal axes of the conventional cell.", "The remaining notes are on the crystal's structure and ground state.", "In a wide-gap oxide of Ti, V, Nb, Ta, Mo or W, the gap in r²SCAN is typically 0 to 15% below the measured edge of absorption, by our tests."], "values": {"r²SCAN_gap_without_the_coupling_eV": 3.3, "r²SCAN_gap_with_the_coupling_eV": 3.28, "valence_top_at": "near k = (0.2, 0, 1)", "conduction_bottom_at": "Γ", "valence_spin_splitting_meV": 0, "valence_spin_splitting_coefficient_α_eV_Å": 0, "conduction_spin_splitting_meV": 0, "conduction_spin_splitting_coefficient_α_eV_Å": 0}, "structure": {"cell": {"a": 4.03, "b": 6.279, "c": 11.45}, "sites": [["Rb", "2a", 0, 0, 0], ["Sr", "4j", 0.5, 0, 0.277], ["Nb", "2c", 0.5, 0.5, 0], ["O", "2d", 0.5, 0, 0.5], ["O", "8l", 0, 0.214, 0.3708]], "relaxed_in": "r²SCAN", "starting_structure": "a guess, made by putting other elements into another crystal's structure, and relaxing or resizing it with learned potentials"}, "ground_state": {"method": "r²SCAN", "program": "dft", "energy_above_hull_meV_per_atom": 6, "magnetic_order": "none"}, "notes_on_the_results": {"notes": ["Without the coupling, neither edge is a threefold level that lies clear of the other bands, so no split-off energy is given."]}, "run_times": {"this_property": ["r²SCAN+SOC single point with band energies (9 atoms, 72 k-points, with a search for the band edges over many further k-points): 17 s on 16 vCPUs (Intel Xeon)."]}}